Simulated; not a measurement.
{"formula": "CoMn5(PO4)6", "space_group": "P1", "property": "relaxed structure and formation energy", "method": {"name": "r²SCAN+U (U = 2.3 eV on Co and 1.7 eV on Mn)", "program": "dft", "known_error": "On oxides and halides with a U in our tests, it missed measured formation enthalpies by 0.03 eV per atom and volumes by 1% on average. Its competing phases and elements may have used any of our builds. Put on one zero, their energies agreed within 0.13 meV per atom in nine of ten, but about one magnetic run in fifty ended in another state."}, "notes": ["A learned potential took the relaxation's first steps, and DFT finished it. No distortion of lower symmetry was looked for, except any that an order of spins or orbitals brings, so the crystal may be unstable against one.", "The hull is built from a list of measured and predicted phases of these elements, in the same method. Most of those were relaxed by a learned potential and then loosely by DFT, which in a few left the potential's cell as it was.", "The energies of the metals with a U, and of O₂, F₂ and Cl₂, each have a shift that is fitted to measured formation enthalpies.", "A label such as Mn1 counts that element's sites, in the structure's order.", "The formation energy is relative to Co's fitted energy, Mn's fitted energy, black P (measured enthalpies usually start from red P or else from white P, which lies higher) and O₂'s fitted energy.", "In our tests on oxides, the gap in r²SCAN with a U missed measured ones by 0.5 eV on average, and was about as often too wide as too narrow.", "r²SCAN+U can choose the wrong magnetic order, or give one to a crystal that really has none.", "With a U, an order of the d orbitals can distort a crystal far more than it really does."], "caution": "Some of these results are doubtful; see the notes after them.", "values": {"formation_energy_eV_per_atom": -2.218, "energy_above_hull_meV_per_atom": 58, "band_gap_eV": 0.76, "gap_is_direct": false, "least_direct_gap_eV": 0.82, "density_g_per_cm3": 3.5, "volume_Å3_per_atom": 11.92, "magnetic_order": "ferrimagnetic", "kind_of_order_is_decided_in_this_method": false, "net_moment_μB_per_formula_unit": 0.0, "dimensions_of_bonding": 3, "is_polar": true, "nearest_neighbours_Å": {"P–O": 1.49, "Mn–O": 1.83, "Co–O": 1.88}, "neighbours": {"Co": "6 O at 1.88 to 2.11 Å [CoO₆ octahedron, uneven bonds, angles 79 to 102°]", "Mn1": "6 O at 1.88 to 2.20 Å [MnO₆ octahedron, uneven bonds, angles 79 to 99°]", "Mn2 and Mn5": "6 O at 2.11 to 2.30 Å", "Mn3 and Mn4": "6 O at 1.83 to 1.96 Å [MnO₆ octahedron, angles 80 to 97°]", "P1, P2, P3, P4, P5 and P6": "4 O at 1.49 to 1.57 Å", "O1, O2, O9, O10, O11, O12, O13, O14 and O24": "1 P at 1.49 to 1.54 Å and 1 Mn at 1.83 to 2.01 Å (P–O–Mn 150 to 156°)", "O3 and O4": "1 P at 1.52 to 1.54 Å and 2 Mn at 2.00 to 2.22 Å", "O5, O15, O16, O17, O18, O19 and O20": "1 P at 1.55 to 1.57 Å and 2 Mn (1 at 1.92 to 1.96 and 1 at 2.21 to 2.30 Å)", "O6, O7 and O8": "1 P at 1.53 to 1.54 Å, 1 Co at 2.01 to 2.11 Å and 1 Mn at 2.15 to 2.22 Å", "O21, O22 and O23": "1 P at 1.51 to 1.52 Å and 1 Co at 1.88 to 1.94 Å (P–O–Co 149 to 151°)"}, "shortest_distances_of_other_pairs_Å": {"Mn–Mn": 2.96, "Co–Mn": 2.97}, "lowest_mixture_of_other_formulas": [{"formula": "MnPO4", "space_group": "P2_1/c", "share_of_atoms": 0.833, "formation_energy_eV_per_atom": -2.34, "structure_is_by_analogy": true}, {"formula": "Co2P2O7", "space_group": "P2_1/c", "share_of_atoms": 0.153, "formation_energy_eV_per_atom": -2.133, "structure_is_from": "the Materials Project"}, {"formula": "O2", "share_of_atoms": 0.014}], "energy_above_that_mixture_meV_per_atom": 58}, "structure": {"cell": {"a": 8.387, "b": 8.428, "c": 8.469, "alpha": 60.33, "beta": 60.34, "gamma": 89.55}, "sites": [["Co", "1a", 0, 0, 0], ["Mn", "1a", 0.3645, 0.7888, 0.4191], ["Mn", "1a", 0.4286, 0.1397, 0.7182], ["Mn", "1a", 0.5051, 0.501, 0.9963], ["Mn", "1a", 0.8637, 0.2847, 0.4247], ["Mn", "1a", 0.9378, 0.6453, 0.7103], ["P", "1a", 0.1787, 0.3894, 0.9304], ["P", "1a", 0.183, 0.6796, 0.2106], ["P", "1a", 0.1913, 0.1093, 0.4922], ["P", "1a", 0.6824, 0.8912, 0.5054], ["P", "1a", 0.6845, 0.6009, 0.2115], ["P", "1a", 0.6872, 0.1909, 0.9108], ["O", "1a", 0.0009, 0.1432, 0.5254], ["O", "1a", 0.002, 0.5199, 0.3272], ["O", "1a", 0.151, 0.5514, 0.7639], ["O", "1a", 0.1673, 0.6898, 0.3945], ["O", "1a", 0.1777, 0.9157, 0.5127], ["O", "1a", 0.1959, 0.8746, 0.0343], ["O", "1a", 0.2013, 0.2266, 0.8945], ["O", "1a", 0.2076, 0.089, 0.673], ["O", "1a", 0.3664, 0.4573, 0.9012], ["O", "1a", 0.3709, 0.2708, 0.2724], ["O", "1a", 0.3711, 0.6452, 0.0862], ["O", "1a", 0.4966, 0.8429, 0.5268], ["O", "1a", 0.4997, 0.6303, 0.3479], ["O", "1a", 0.5055, 0.032, 0.1139], ["O", "1a", 0.6742, 0.0593, 0.5381], ["O", "1a", 0.6765, 0.4017, 0.383], ["O", "1a", 0.6815, 0.2196, 0.7171], ["O", "1a", 0.69, 0.5812, 0.0352], ["O", "1a", 0.6906, 0.7233, 0.6953], ["O", "1a", 0.6955, 0.387, 0.8873], ["O", "1a", 0.8656, 0.9403, 0.2957], ["O", "1a", 0.8681, 0.7601, 0.0798], ["O", "1a", 0.8742, 0.1603, 0.8882], ["O", "1a", 0.9982, 0.3156, 0.1583]], "relaxed_in": "r²SCAN+U (U = 2.3 eV on Co and 1.7 eV on Mn)", "before_relaxation": {"source": "a calculated one from the Materials Project", "space_group": "R3", "cell": {"a": 8.513, "c": 21.041}, "sites": [["Co", "3a", 0, 0, 0], ["Mn", "3a", 0, 0, 0.1401], ["Mn", "3a", 0, 0, 0.2844], ["Mn", "3a", 0, 0, 0.4979], ["Mn", "3a", 0, 0, 0.6417], ["Mn", "3a", 0, 0, 0.7852], ["P", "9b", 0, 0.2861, 0.8928], ["P", "9b", 0.0442, 0.6689, 0.0576], ["O", "9b", 0.0106, 0.2003, 0.8303], ["O", "9b", 0.0111, 0.811, 0.3299], ["O", "9b", 0.0238, 0.8406, 0.0614], ["O", "9b", 0.0252, 0.1859, 0.5625], ["O", "9b", 0.1434, 0.6773, 0.1193], ["O", "9b", 0.1465, 0.469, 0.6204], ["O", "9b", 0.1708, 0.4806, 0.8875], ["O", "9b", 0.1709, 0.6892, 0.3873]]}}, "notes_on_the_results": {"notes": ["The crystal's relaxation began in space group R3 with 36 atoms in the primitive cell, and didn't keep that symmetry.", "Through its 6 O, Co shares a face with 1 Mn, and corners with 6 P. Through their 6 O, Mn1, Mn3 and Mn4 each share a face with 1 Mn, and corners with 6 P. Through its 6 O, Mn2 shares faces with 1 Co and 1 Mn, and corners with 6 P. Through its 6 O, Mn5 shares faces with 2 Mn, and corners with 6 P. Through its 4 O, each P shares corners with 1 Co and 5 Mn.", "No other structure of this formula was found to lie lower.", "Occupations of the d shells' natural orbitals, out of 1 for each spin, with U = 2.3 eV on Co and 1.7 eV on Mn: Co, majority 1.00 × 3, 0.99 × 2 and minority 1.00, 0.28, 0.24, 0.15 × 2; Mn2, majority 1.00 × 2, 0.99, 0.98 × 2 and minority 0.08, 0.07, 0.02 × 3; Mn4, majority 0.99 × 3, 0.48, 0.46 and minority 0.29, 0.28, 0.15, 0.14, 0.11; Mn3, majority 0.99 × 3, 0.46 × 2 and minority 0.29, 0.28, 0.15, 0.14, 0.11. Other sites are left out.", "The electrons with a U may settle in several states, and this is the lowest that a search found in this cell. The orbitals with a U have less symmetry than the starting structure, and the atoms were free to follow.", "The band gap is indirect, from the zone-boundary point k = (0.5, 0, 0) to the zone-boundary point k = (0, 0, 0.5). Both edges of the gap belong to the spin of the negative moments. The least direct gap within one spin lies at a point near k = (0.03, 0.03, 0.35). Here k is in the reciprocal axes of the conventional cell."]}, "run_times": {"relaxation_and_ground_state": ["The learned potential PET-OMat, first guess at the structure, which DFT may not use (36 atoms): 12 s on 4 vCPUs (Intel Xeon).", "r²SCAN+U single point (36 atoms, 3×3×3 k-mesh, spin-polarised): 46 s on 16 vCPUs (AMD EPYC).", "r²SCAN+U search for the lowest filling of the orbitals, 3 runs (36 atoms, spin-polarised, light settings): from 98 s (8 k-points) to 16 min (9 k-points) on 4 vCPUs (AMD EPYC), summing to 29 min.", "r²SCAN+U single point, 65 runs (spin-polarised): from 20 s (36 atoms, 3×3×3 k-mesh, light settings) to 3.6 min (36 atoms, 192 k-points) on 16 vCPUs, summing to 45 min.", "r²SCAN+U relaxation, 9 runs (36 atoms, spin-polarised): from 2.5 min (5×5×5 k-mesh, 2 steps) to 7.4 min (98 k-points, 14 steps) on 16 vCPUs (AMD EPYC), summing to 37 min.", "r²SCAN+U single point with band energies, 3 runs (36 atoms, 5×5×5 k-mesh, spin-polarised): from 1.9 min (bands at 30 k-points) to 4.3 min (bands at 230 k-points) on 16 vCPUs (AMD EPYC), summing to 8.6 min.", "Together these used 26 vCPU-hours."]}}